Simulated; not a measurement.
{"formula": "Pd4Zn", "space_group": "Fdd2", "property": "Bader charges", "method": {"name": "r²SCAN, with Bader's analysis of the density", "program": "our DFT code", "known_error": "In our tests on over 100 crystals, our DFT code's and VASP's mean charges of an element differed by 0.01 e in the median, and by about 0.3 e at most, in perchlorates, where our DFT code's match a calculation with all the electrons."}, "notes": ["A Bader charge is not an oxidation state: in a salt it's usually smaller, and in an alloy it also counts how the atoms share the space.", "Our own script averages the atoms' charges, and gives any maximum of the density on a bond between two like atoms of a non-metal or metalloid to those atoms.", "Electrons between the atoms, as in an electride, count as an atom's unless the density has a maximum there."], "values": {"mean_charges_e": {"Pd": -0.14, "Zn": 0.57}, "mean_basin_volumes_Å3": {"Pd": 15.7, "Zn": 11.3}}, "structure": {"cell": {"a": 9.346, "b": 13.235, "c": 4.786}, "sites": [["Pd", "16b", 0.0255, 0.1987, 0], ["Pd", "16b", 0.0324, 0.0979, 0.5121], ["Zn", "8a", 0, 0, 0.034]], "relaxed_in": "r²SCAN", "starting_structure": "a calculated one from the Alexandria database"}, "ground_state": {"method": "r²SCAN", "program": "our DFT code", "energy_above_hull_meV_per_atom": 67, "magnetic_order": "none"}, "run_times": {"this_property": ["Our DFT code, r²SCAN single point with Bader charges (10 atoms, 648 k-points): 59 s on 4 vCPUs (Intel Xeon)."]}}